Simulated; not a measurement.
{"title": "Solution and diffusion of Cl in amorphous MoN", "host": "amorphous MoN", "guest": "Cl", "method": "Plane-wave PAW DFT in VASP 6.6.1, as means over periodic cells of 100 to 120 atoms that learned potentials quenched. The learned potential PET-MAD-S 1.6 mapped the guest's sites and hops. r²SCAN chose among them, and relaxed the lowest site and the highest saddle. PBEsol and RPBE are single points on those structures, scaled to their own volumes of the host, and may themselves prefer others. The searches, relaxations and vibrations used 400 eV, the k-point (¼, ¼, ¼), Gaussian smearing of 0.15 eV and, for most elements, cheaper PAW files. The final single points used 500 eV, a shifted 2×2×2 mesh and smearing of 0.1 eV, extrapolated to none, with the files N_GW_new, Cl_h, Mo_sv. Atoms were moved without spin. r²SCAN's final run was repeated from starting moments for the glass alone, and for another structure if that or a rough test of its own gained over 0.01 eV. The lower counts, and the other methods have no spin. r²SCAN favours moments, so a few μB in a cell needn't mean that the real glass is magnetic. The potential's own forces on the glass alone were subtracted from it, and we added weak springs against the glass's rearrangements, which it puts too low. Sites and tops were ranked by DFT's single points, less the potential's estimate of their further relaxation, and it also chose the steps of DFT's relaxations. The highest saddle was converged on DFT's forces, has a negative curvature along its mode, and was relaxed to both sides. The energies of the other sites and tops are r²SCAN's single points at structures that the potential relaxed, and so are too high, and can lie over the converged saddle. The chain's neighbours and jumps are all the potential's, and its sample of places is spread evenly over the potential's ranking.", "lab_check": "This sort of case hasn't been checked against measurements. For H in metallic glasses, the same calculation mostly gave barriers that were too high, by 30 to 80%, and too low a D.", "known_errors": "Six cells with H, O or F were repeated in r²SCAN in four ways: on a 3×3×3 mesh, at 600 eV with more exact PAW files, relaxed on the final settings, and in a second program (our DFT code). The activation energy of diffusion moved by at most 0.08 eV or 6%, and the solution energy by at most 0.03 eV or 14% for H, and 0.11 eV or 3% for O and F. The search can err by more. A harder map, from another seed, changed neither energy in three cells with H. In six with O or F it left the solution energy alone, and changed the activation energy by −7 to +3%, or once by −13% through a fall of the glass's own. In three with Cl it moved the solution energy by −0.9 to +0.2 eV (up to 70%), and the activation energy by −8 to +39%. Relaxing four more sites in DFT gave a lower total energy in 2 of 12 cells with O or F, by 8 and 24% of the activation energy, perhaps through falls of the glass's own. No other guest had these tests. They came before a further search, with the guest in each host atom's place, which a cell names if it had it. Between the cells of one glass, the activation energy of diffusion has a standard deviation of about 15%. The solution energy's is 0.06 eV for H in alloys and 0.2 eV in nitrides and carbides (of a typical 0.4 eV), 0.2 to 0.3 eV for N, O and F (about 10%), 0.3 to 0.4 eV for B, C and Cl (35 to 50%), and 0.2, 0.45 and 0.7 eV for He, S and Ar (about 20%). Br's is 0.7 eV, as large as its typical value. A smaller difference between two hosts may be chance.", "the_host": {"cells": "3 periodic cells with no surface, chosen from four or five for a low energy and no strong Bragg peak, though so small a cell can be partly ordered or demixed. Learned potentials quenched them from the melt (NEP89, under 1 GPa, at about 400 K/ps; PET-MAD-S 1.6 at about 200 K/ps), with springs to keep hot anions from pairing. The learned PET-MAD-S 1.6 annealed each briefly and kept whichever of 430 or more local disturbances, swaps of unlike atoms among them, lowered it, and r²SCAN relaxed it to about zero stress, in our DFT code, which also gave its density and modulus. Such a glass can still settle further, and a deposited film can be more porous, less pure or crystalline.", "atoms_in_a_cell": {"Mo": 56, "N": 56}, "density_g_cm3": 7.95, "rough_bulk_modulus_GPa": 240.0}, "definitions": "The guest is one added, neutral atom in a cell of fixed size. No atom is taken out, so a slow reaction with the film could end lower. Its solution energy is that of the lowest site found, over the glass and one atom's share of Cl₂ gas, in the same method. The activation energy of permeation is that of the highest saddle on the lowest chain of hops found that repeats without end, in whichever direction is easiest, from the same zero, and can be negative. That of diffusion is the difference of the two. Both are for a dilute guest that has found the lowest site, with no pores, surfaces or other guests, and none of the three includes vibrations. A chain restores the glass once in each period, so any easier way that leaves it changed, as by trading places with its atoms, is missed. Sites at which the potential shows that the glass has had a fall of its own aren't used. Where DFT still finds that the glass's moves at the site or the saddle lower it without the guest, that energy counts from the lower glass. The guest's own damage can hide such a fall, and none is taken out of the total energies of the chain and the other places. Vibrations are the guest's own, harmonic, with the host held, and at the saddle the two highest count. All three can be real there, since the unstable mode also moves the host. A zero-point term is to be added to its energy. D can be off by several orders of magnitude, and by most when cold. It's the chain's mean squared jump times the quantum harmonic rate from the lowest site over the highest saddle, with no tunnelling, no other sites filled and no other saddles. Its mean over the cells is geometric. A partial volume comes from the rise in pressure and the host's rough bulk modulus, and so does the estimated change at a relaxed volume, which isn't included in any value. Neighbours are at most 15% farther than the nearest atom, or 28% once each distance is divided by the sum of the two covalent radii. atoms_near gives the x, y and z from the guest, in Å, of the atoms within 3.4 Å. Charges are Bader's.", "means_over_the_cells": {"solution_energy_eV": {"r²SCAN": -0.94, "PBEsol": -1.03, "RPBE": -0.11}, "activation_energy_of_permeation_eV": {"r²SCAN": 3.25, "PBEsol": 2.79, "RPBE": 3.6}, "activation_energy_of_diffusion_eV": {"r²SCAN": 4.71, "PBEsol": 4.46, "RPBE": 4.12}, "zero-point_terms_eV": {"r²SCAN": {"solution_energy": 0.03, "activation_energy_of_permeation": 0.03, "activation_energy_of_diffusion": 0.01}}, "log10_of_D_in_m²_per_s": {"25 °C": {"r²SCAN": -87.2, "PBEsol": -83.0, "RPBE": -77.3, "spread": 10.0}, "100 °C": {"r²SCAN": -71.2, "PBEsol": -67.8, "RPBE": -63.2, "spread": 8.0}, "400 °C": {"r²SCAN": -42.8, "PBEsol": -41.0, "RPBE": -38.4, "spread": 4.4}}, "log10_of_the_ideal_gas's_pressure_in_bar_that_half_fills_the_lowest_site": {"25 °C": {"r²SCAN": -21.7, "PBEsol": -24.7, "RPBE": 6.2, "spread": 30.9}, "100 °C": {"r²SCAN": -15.5, "PBEsol": -17.9, "RPBE": 6.8, "spread": 24.7}, "400 °C": {"r²SCAN": -4.6, "PBEsol": -5.9, "RPBE": 7.8, "spread": 13.7}}}, "methods_agree_on_the_sign_of": {"solution_energy": true, "activation_energy_of_permeation": true}, "methods'_spread_as_a_%_of_the_activation_energy_of_diffusion": 13, "by_cell": {"cell 1": {"search": "On the potential, 220 starts, 100 shakes of the lower sites and 672 rough paths gave sites at 99 places over 1 Å apart, and 16 saddles. No saddles were found to join 4 of the paths that were refined, which count by their highest points. In its further search for the lowest site, 1502 starts had the guest in a host atom's place, and that atom in a hole beside it.", "solution_energy_eV": {"r²SCAN": -1.45}, "activation_energy_of_permeation_eV": {"r²SCAN": 3.25, "PBEsol": 2.79, "RPBE": 3.6}, "activation_energy_of_diffusion_eV": {"r²SCAN": 4.71, "PBEsol": 4.46, "RPBE": 4.12}, "r²SCAN": {"lowest_site": {"neighbours_Å": "Mo 2.54, Mo 2.58, Mo 2.58, N 2.91", "charge_e": -0.64, "cell's_moment_μB": {"with_the_guest": 0.0, "glass_alone": 0.0}, "wavenumbers_per_cm": "149, 191, 274", "partial_volume_Å³": 5.2, "estimated_change_at_a_relaxed_volume_eV": 0.0, "host's_largest_move_Å": "N 3.06", "without_the_guest": "the glass relaxes to another state, at +1.08 eV on the searches' settings", "atoms_near": "Mo 0.61 -0.50 -2.41; Mo -1.92 -1.13 -1.30; Mo -0.42 -0.47 2.51; N -0.97 -2.16 1.69; N -1.35 0.48 -2.56; N 1.39 0.44 2.70; N -1.93 0.80 2.27; N 1.19 1.46 -2.52; N 1.52 2.93 -0.21; N -1.50 2.68 -1.24; N 1.64 -2.14 -1.95"}, "highest_saddle": {"neighbours_Å": "Mo 2.24, Mo 2.32, Mo 2.41, Mo 2.43, N 2.44, N 2.47, N 2.56", "charge_e": -0.6, "cell's_moment_μB": {"with_the_guest": 0.0, "glass_alone": 0.0}, "wavenumbers_per_cm": "281, 344, 458", "partial_volume_Å³": 9.9, "estimated_change_at_a_relaxed_volume_eV": -0.03, "host's_largest_move_Å": "N 0.58", "without_the_guest": "the glass relaxes back", "atoms_near": "Mo -1.33 -0.18 1.79; Mo -1.40 -1.58 -0.95; Mo 2.34 0.55 0.20; Mo -0.98 1.13 -1.92; N -0.04 -0.64 -2.36; N 1.12 1.79 -1.29; N -1.31 1.92 1.09; N -0.66 -2.42 0.79; N 2.21 -1.35 -0.62; Mo 0.71 2.80 0.51; Mo 0.96 -2.97 -0.31; Mo 0.60 -2.21 2.34; N 2.08 1.77 1.87; Mo 1.60 0.58 -2.87; Mo -2.99 1.51 0.09"}, "total_energies_over_the_lowest_site's_on_the_searches'_settings_eV": {"an_even_sample_of_the_places": [["3 Mo, 1 N", 3.83], ["5 Mo, 1 N", 3.55], ["5 Mo, 6 N", 3.73], ["4 Mo, 3 N", 4.44], ["5 Mo, 3 N", 5.95], ["4 Mo", 6.52], ["4 Mo, 3 N", 6.18], ["6 Mo, 2 N", 5.95], ["5 Mo, 5 N", 6.77], ["3 Mo, 1 N", 9.32]], "one_period_of_the_chain": [{"from": "4 Mo, 2 N", "site_eV": 5.47, "jump_Å": 0.7, "through": "4 Mo, 2 N", "converged_saddle_eV": 5.06}, {"from": "4 Mo, 3 N", "site_eV": 4.65, "jump_Å": 0.6, "through": "6 Mo, 2 N", "top_eV": 5.06}, {"from": "5 Mo, 2 N", "site_eV": 5.22, "jump_Å": 1.2, "saddle": "none on the potential"}, {"from": "5 Mo, 1 N", "site_eV": 4.46, "jump_Å": 0.3, "through": "5 Mo, 1 N", "top_eV": 4.41}, {"from": "5 Mo, 1 N", "site_eV": 4.38, "jump_Å": 2.2, "through": "4 Mo", "top_eV": 4.66}, {"from": "6 Mo, 3 N", "site_eV": 2.29, "jump_Å": 0.9, "through": "4 Mo, 4 N", "top_eV": 3.66}, {"from": "4 Mo, 3 N", "site_eV": 3.84, "jump_Å": 0.5, "through": "4 Mo, 2 N", "top_eV": 4.41}, {"from": "4 Mo, 2 N", "site_eV": 2.55, "jump_Å": 0.4, "through": "4 Mo, 2 N", "top_eV": 2.52}, {"from": "5 Mo, 3 N", "site_eV": 2.51, "jump_Å": 0.2, "through": "5 Mo, 3 N", "top_eV": 2.59}, {"from": "5 Mo, 3 N", "site_eV": 2.46, "jump_Å": 0.0, "through": "5 Mo, 3 N", "top_eV": 2.31}, {"from": "5 Mo, 3 N", "site_eV": 2.3, "jump_Å": 1.9, "through": "4 Mo, 2 N", "top_eV": 2.47}, {"from": "4 Mo, 2 N", "site_eV": 2.5, "jump_Å": 0.7, "through": "5 Mo, 3 N", "top_eV": 2.97}, {"from": "5 Mo, 3 N", "site_eV": 2.86, "jump_Å": 0.4, "saddle": "none on the potential"}, {"from": "4 Mo", "site_eV": 1.91, "jump_Å": 0.0, "through": "4 Mo", "top_eV": 1.93}, {"from": "4 Mo", "site_eV": 2.15, "jump_Å": 0.1, "through": "3 Mo", "top_eV": 3.38}, {"from": "3 Mo", "site_eV": 3.31, "jump_Å": 2.5, "through": "5 Mo, 1 N", "top_eV": 3.55}, {"from": "3 Mo, 3 N", "site_eV": 2.64, "jump_Å": 3.6, "through": "4 Mo, 2 N", "converged_saddle_eV": 5.04}]}}}, "cell 2": {"search": "On the potential, 220 starts, 100 shakes of the lower sites and 706 rough paths gave sites at 92 places over 1 Å apart, and 19 saddles. No saddles were found to join 17 of the paths that were refined, which count by their highest points. In its further search for the lowest site, 1537 starts had the guest in a host atom's place, and that atom in a hole beside it.", "solution_energy_eV": {"r²SCAN": -0.97, "PBEsol": -0.98, "RPBE": -0.23}, "no_activation_energy": "DFT converged no saddle at the highest top of the lowest chain. r²SCAN's single point at the potential's structure for that top lies 6.62 eV over the lowest site, in total energy on the searches' settings.", "r²SCAN": {"lowest_site": {"neighbours_Å": "Mo 2.38, Mo 2.41, Mo 2.49, N 2.61, N 2.71", "charge_e": -0.61, "cell's_moment_μB": {"with_the_guest": 0.0, "glass_alone": 0.0}, "wavenumbers_per_cm": "184, 269, 398", "partial_volume_Å³": 9.9, "estimated_change_at_a_relaxed_volume_eV": -0.03, "host's_largest_move_Å": "N 2.88", "without_the_guest": "the glass relaxes to another state, at -0.36 eV on the searches' settings", "atoms_near": "Mo -0.90 0.68 -2.09; Mo 0.97 1.51 1.60; Mo 1.26 -2.00 0.78; N -2.47 0.25 -0.80; N 1.77 -0.33 2.03; N 2.45 -1.11 -0.76; N -0.44 -2.09 1.98; N -0.99 1.26 2.44; N 0.17 -2.96 -0.63; N 1.42 2.73 -0.08; Mo -2.79 0.40 1.27; N 0.94 0.87 -2.96"}, "total_energies_over_the_lowest_site's_on_the_searches'_settings_eV": {"an_even_sample_of_the_places": [["4 Mo, 5 N", 1.71], ["5 Mo, 5 N", 3.19], ["4 Mo, 1 N", 3.27], ["5 Mo, 2 N", 3.83], ["4 Mo, 2 N", 4.47], ["6 Mo, 3 N", 4.63], ["6 Mo, 1 N", 4.17], ["5 Mo, 2 N", 5.9], ["4 Mo, 3 N", 6.0], ["3 Mo, 1 N", 8.08]]}}}, "cell 3": {"search": "On the potential, 220 starts, 100 shakes of the lower sites and 656 rough paths gave sites at 105 places over 1 Å apart, and 90 saddles. No saddles were found to join 38 of the paths that were refined, which count by their highest points. In its further search for the lowest site, 1547 starts had the guest in a host atom's place, and that atom in a hole beside it.", "solution_energy_eV": {"r²SCAN": -0.39, "PBEsol": -0.43, "RPBE": 0.41}, "no_activation_energy": "DFT converged no saddle at the highest top of the lowest chain. r²SCAN's single point at the potential's structure for that top lies 5.89 eV over the lowest site, in total energy on the searches' settings.", "r²SCAN": {"lowest_site": {"neighbours_Å": "Mo 2.45, Mo 2.46, Mo 2.52, Mo 2.63, N 2.67, N 2.67", "charge_e": -0.66, "cell's_moment_μB": {"with_the_guest": 0.0, "glass_alone": 0.0}, "wavenumbers_per_cm": "227, 288, 331", "partial_volume_Å³": 8.2, "estimated_change_at_a_relaxed_volume_eV": -0.05, "host's_largest_move_Å": "N 2.93", "without_the_guest": "the glass relaxes to another state, at +1.08 eV on the searches' settings", "atoms_near": "Mo 2.10 1.21 -0.33; Mo -0.74 -2.31 -0.43; Mo 1.31 -0.83 -1.98; Mo -1.34 2.23 -0.38; N -0.74 -0.02 2.56; N 0.55 2.44 -0.94; N -2.13 -0.99 -1.60; N 2.42 0.68 1.59; N -2.64 1.30 1.04; N -0.25 0.45 -3.10; N -2.59 -1.85 0.63; Mo 1.10 0.20 3.12; Mo -1.08 2.03 2.41; Mo 1.91 -2.63 0.93; Mo -3.37 0.03 -0.42"}, "total_energies_over_the_lowest_site's_on_the_searches'_settings_eV": {"an_even_sample_of_the_places": [["6 Mo, 1 N", 2.04], ["5 Mo", 3.33], ["4 Mo, 5 N", 3.69], ["6 Mo, 2 N", 3.7], ["5 Mo, 3 N", 4.04], ["3 Mo, 4 N", 4.88], ["6 Mo", 4.7], ["4 Mo, 3 N", 5.38], ["6 Mo, 2 N", 5.63], ["4 Mo, 4 N", 6.98]]}}}}, "doubts": ["Some of these results are doubtful; see the notes after them."], "notes_on_the_results": {"doubts": ["In cell 1, at the lowest site one of the host's N atoms has moved 3.1 Å, to another place. The search can miss lower sites of that sort, and the way to this one wasn't calculated.", "In cell 1, the motion across the highest saddle is chiefly that of the host's atoms, so the guest's own vibrations give a poor prefactor.", "In cell 2, some or all of the glass's moves at the lowest site lead, without the guest, to a state 0.12 eV lower in r²SCAN. That energy counts from the lower glass, and the values that rest on it are unsure by as much.", "In cell 2, at the lowest site one of the host's N atoms has moved 2.9 Å, to another place. The search can miss lower sites of that sort, and the way to this one wasn't calculated.", "In cell 3, at the lowest site one of the host's N atoms has moved 2.9 Å, to another place. The search can miss lower sites of that sort, and the way to this one wasn't calculated.", "The mean activation energies are over only 1 of the 3 cells."]}, "run_times": ["r²SCAN relaxation of the glass alone, in VASP, 3 runs (112 atoms): 520 to 859 s each on 16 vCPUs (AMD EPYC).", "a map of the guest's sites and hops on the learned potential PET-MAD-S 1.6, 3 runs (113 atoms): 5,361 to 9,098 s each on 32 vCPUs (AMD EPYC, Intel Xeon).", "r²SCAN single points, relaxations and vibrations at the guest's sites, in VASP, 3 runs (113 atoms): 2,083 to 2,824 s each on 32 vCPUs (AMD EPYC).", "final r²SCAN single point without spin, in VASP, 8 runs (112 to 113 atoms): 786 to 1,759 s each on 32 vCPUs (AMD EPYC, Intel Xeon).", "final r²SCAN single point with spin, in VASP, 3 runs (112 atoms): 1,580 to 3,247 s each on 32 vCPUs (AMD EPYC).", "r²SCAN single points with and without spin, in VASP, 5 runs (112 to 113 atoms): 403 to 662 s each on 16 vCPUs (AMD EPYC, Intel Xeon).", "final PBEsol single point without spin, in VASP, 8 runs (112 to 113 atoms): 368 to 724 s each on 32 vCPUs (AMD EPYC, Intel Xeon).", "final RPBE single point without spin, in VASP, 8 runs (112 to 113 atoms): 353 to 598 s each on 32 vCPUs (AMD EPYC, Intel Xeon).", "r²SCAN relaxation of the glass with its guest taken out, in VASP, 15 runs (112 atoms): 611 to 1,444 s each on 16 vCPUs (AMD EPYC, Intel Xeon).", "r²SCAN single points, saddles and vibrations along the guest's chains of hops, in VASP, 3 runs (113 atoms): 16,759 to 35,445 s each on 32 vCPUs (AMD EPYC).", "the guest in the host's atoms' places, on the learned potential PET-MAD-S 1.6, 3 runs (113 atoms): 1,931 to 3,555 s each on 32 vCPUs (AMD EPYC).", "r²SCAN single points of the guest's gas or crystal, in VASP (2 atoms): 239 s on 16 vCPUs (AMD EPYC).", "PBEsol single points of the guest's gas or crystal, in VASP (2 atoms): 205 s on 16 vCPUs (AMD EPYC).", "RPBE single points of the guest's gas or crystal, in VASP (2 atoms): 205 s on 16 vCPUs (AMD EPYC)."]}